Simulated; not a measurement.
{"formula": "SrPt2GaGe", "space_group": "P4/nmm", "property": "electric field gradients and quadrupole couplings", "method": {"name": "r²SCAN", "program": "dft", "known_error": "These runs use's own PAW data, which differ from the ground state's."}, "notes": ["The gradients are for atoms at rest. Vzz is the tensor's principal value of largest size. A coupling is the size of eQVzz/h, for the isotope's tabulated quadrupole moment Q (Stone, IAEA, INDC(NDS)-0833, 2021). A site's number counts its element's sites in the structure's order.", "Spin–orbit coupling is left out, which can move the gradients at and beside Pt. In our tests it moved some heavy elements' by next to nothing, and Bi's in Bi₂Se₃ by over half."], "caution": "Some of these results are doubtful; see the notes after them.", "structure": {"origin_choice": 2, "cell": {"a": 4.369, "c": 10.325}, "sites": [["Sr", "2c", 0.25, 0.25, 0.2492], ["Pt", "2a", 0.75, 0.25, 0], ["Pt", "2c", 0.25, 0.25, 0.6306], ["Ga", "2b", 0.75, 0.25, 0.5], ["Ge", "2c", 0.25, 0.25, 0.875]], "relaxed_in": "r²SCAN", "starting_structure": "a calculated one from the Open Quantum Materials Database"}, "values": {"sites": {"Sr": {"Vzz_1e21_V_per_m2": 1.55, "asymmetry": 0.0, "isotope": "87Sr", "quadrupole_coupling_size_MHz": 11.4, "highest_NQR_line_MHz": 1.91}, "Pt1": {"Vzz_1e21_V_per_m2": 8.48, "asymmetry": 0.0, "Vzz_axis": "along c"}, "Pt2": {"Vzz_1e21_V_per_m2": -7.67, "asymmetry": 0.0, "Vzz_axis": "along c (towards a neighbouring Ge)"}, "Ga": {"Vzz_1e21_V_per_m2": -2.49, "asymmetry": 0.0, "isotope": "69Ga", "quadrupole_coupling_size_MHz": 10.3, "highest_NQR_line_MHz": 5.16}, "Ge": {"Vzz_1e21_V_per_m2": -1.72, "asymmetry": 0.0, "isotope": "73Ge", "quadrupole_coupling_size_MHz": 8.17, "highest_NQR_line_MHz": 1.36}}}, "ground_state": {"method": "r²SCAN", "program": "dft", "energy_above_hull_meV_per_atom": 0, "magnetic_order": "none"}, "notes_on_the_results": {"notes": ["By Löwdin's projections in the DFT code, Pt1's d orbitals hold 9.02 electrons, and dxy + dx²−y² − (dxz + dyz)/2 − dz² is −0.05, with z along the axis of Vzz; Pt2's d orbitals hold 9.03 electrons, and dxy + dx²−y² − (dxz + dyz)/2 − dz² is +0.02, with z along the axis of Vzz. These counts move charge from anions to cations, so they compare only between sites with like neighbours, and to about 0.03 electron. A positive imbalance makes Vzz more positive, but uneven p orbitals, which aren't counted, often outweigh it.", "The gradient at Pt1 and Pt2 is what is left of large parts that cancel.", "At Sr, Ga and Ge, a coarser mesh of k-points may change the gradient by up to a quarter, or by 0.04 × 10²¹ V/m² where it is small.", "We haven't compared a gradient at Pt1 and Pt2 with measurement, so the known error doesn't cover it."]}, "run_times": {"this_property": ["r²SCAN single point with electric field gradients (10 atoms, 1,960 k-points): 81 s on 4 vCPUs (Intel Xeon).", "r²SCAN single point with electric field gradients on a coarser k-mesh as a check (10 atoms, 968 k-points): 61 s on 4 vCPUs (Intel Xeon).", "r²SCAN single point (10 atoms, 432 k-points): 29 s on 4 vCPUs (AMD EPYC).", "Together these used 11 vCPU-minutes."]}}